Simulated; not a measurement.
{"formula": "Ba2ZnCoO2Te2", "space_group": "P3m1", "property": "band gap", "method": {"name": "HSE06, without phonons or spin–orbit coupling, but for the values that name the coupling", "program": "dft", "known_error": "In our tests on 44 magnetic insulators of 3d metals, HSE06 missed the measured gap, mostly an edge of absorption, by 0.7 eV on average, and was usually too wide."}, "notes": ["Whether the gap is direct is judged in the zone of the magnetic cell, which is 4 times as large as the crystal's primitive cell and folds its bands.", "Excitations within a partly filled d shell can absorb light far below this gap.", "That is with the moments along c, and is only an estimate, since a magnet's band edges may be other states in the two methods.", "The remaining notes are on the crystal's structure and ground state.", "r²SCAN+rVV10 can choose the wrong magnetic order, or give one to a crystal that really has none.", "r²SCAN puts the magnetic metals Cr, Fe and Co too low in energy beside many of their compounds, so this crystal's energy above the hull may be too high."], "caution": "The crystal's structure or ground state is in some doubt; see the notes after the results.", "structure": {"cell": {"a": 4.293, "c": 12.559}, "sites": [["Ba", "1a", 0, 0, 0], ["Ba", "1b", "1/3", "2/3", 0.4944], ["Zn", "1c", "2/3", "1/3", 0.7021], ["Co", "1c", "2/3", "1/3", 0.2052], ["O", "1c", "2/3", "1/3", 0.0587], ["O", "1c", "2/3", "1/3", 0.5523], ["Te", "1a", 0, 0, 0.2797], ["Te", "1b", "1/3", "2/3", 0.785]], "relaxed_in": "r²SCAN+rVV10", "starting_structure": "a calculated one from the Open Quantum Materials Database"}, "values": {"band_gap_eV": 2.54, "gap_type": "direct", "least_direct_gap_eV": 2.54, "band_gap_with_spin_orbit_eV": 2.51}, "ground_state": {"method": "r²SCAN+rVV10", "program": "dft", "energy_above_hull_meV_per_atom": 59, "band_gap_eV": 1.08, "band_gap_with_spin_orbit_eV": 1.04, "magnetic_order": "antiferromagnetic"}, "notes_on_the_results": {"notes": ["The gap with spin–orbit coupling is HSE06's, less the 0.03 eV that the coupling takes from the gap in r²SCAN+rVV10 on this structure.", "The remaining notes are on the crystal's structure and ground state.", "A non-collinear magnetic order, of which none was calculated, is likely to be lower.", "In its magnetic order, a distortion shifts atoms by up to 0.01 Å, which is averaged out in the structure that is given."]}, "run_times": {"this_property": ["HSE06 single point with band energies (32 atoms, 15 k-points, bands at 5 k-points, spin-polarised): 3.9 min on 32 vCPUs (AMD EPYC)."]}}